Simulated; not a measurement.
{"formula": "LiBeAsO4", "space_group": "I-4", "property": "orbital make-up of the electronic states", "method": {"name": "r²SCAN, with Löwdin's projections of the states", "program": "our DFT code", "known_error": "In our tests on 61 crystals, our DFT code and VASP agreed within 0.05 eV on a centre and 1 point on a share nine times in ten, but another choice of orbitals often changes a share by 10 to 60% of itself, and typically moves a centre by 0.1 eV, or by 0.3 for an early metal's d and 0.7 for a metal's p."}, "notes": ["Our DFT code projects the states on free atoms' orbitals, made orthogonal by Löwdin's method, and our own script averages over energy, so counts and shares are approximate.", "A shell's centre is the mean energy of the middle 80% of its filled states, over all its element's atoms, and its marks are the means around their 10% and 90% points. Its count includes its share of the bonds, so a formally empty shell has one too.", "What a shell has below the lowest energy that is counted, as in the 2s bands of N, O and F, is left out, so its count can be short.", "Energies are from the valence-band top, and states are counted down to −12 eV, or −17 for As 4s. A shell may have gaps between its marks, so its centre is a mean and needn't be a level. Weight in a distant band can pull a mark far out, and the centre too.", "The shares of the highest filled and the lowest empty state are means over any states that are degenerate with them. Those within 0.3 eV can differ, since a flatter band nearby can outweigh that state.", "The remaining notes are on the crystal's structure and ground state.", "The gap in r²SCAN is typically 20 to 30% too narrow, by our tests."], "caution": "Some of these results are doubtful; see the notes after them.", "structure": {"cell": {"a": 4.497, "c": 7.336}, "sites": [["Li", "2a", 0, 0, 0], ["Be", "2c", 0, 0.5, 0.25], ["As", "2b", 0, 0, 0.5], ["O", "8g", 0.1771, 0.2605, 0.3745]], "relaxed_in": "r²SCAN", "starting_structure": "a calculated one from the Alexandria database"}, "values": {"filled_shells": {"As 4s": {"electrons_per_atom": 0.6, "centre_eV": -8.14, "lower_mark_eV": -8.3, "upper_mark_eV": -7.3}, "As 4p": {"electrons_per_atom": 1.2, "centre_eV": -4.44, "lower_mark_eV": -5.3, "upper_mark_eV": -2.3}, "O 2p": {"electrons_per_atom": 5.0, "centre_eV": -2.03, "lower_mark_eV": -5.5, "upper_mark_eV": -0.3}}, "shares_within_0.3_eV_of_the_valence_band_top_percent": {"O 2p": 98, "the rest": 2}, "shares_within_0.3_eV_of_the_conduction_band_bottom_percent": {"O 2p": 22, "As 4s": 19, "the rest": 59}, "shares_of_the_highest_filled_state_percent": {"O 2p": 98, "the rest": 2}, "shares_of_the_lowest_empty_state_percent": {"O 2p": 19, "As 4s": 18, "the rest": 62}}, "ground_state": {"method": "r²SCAN", "program": "our DFT code", "energy_above_hull_meV_per_atom": 0, "magnetic_order": "none"}, "notes_on_the_results": {"notes": ["The rest of the states lies in shells that aren't named, such as most elements' outer s, or in no orbital, as between the atoms. At the conduction-band bottom it is so large that the named shells are a poor description. Most metals' empty p shells aren't projected on, so their neighbours' counts and shares take in part of that weight."]}, "run_times": {"this_property": ["Our DFT code, r²SCAN single point with density of states (7 atoms, 7×7×7 k-mesh, 15×15×15 k-mesh for the density of states): 14 s on 16 vCPUs (Intel Xeon)."]}}